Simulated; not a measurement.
{"formula": "K2TlF3", "space_group": "C2/m", "property": "relaxed structure and formation energy", "method": {"name": "r²SCAN", "program": "our DFT code", "known_error": "On oxides and halides in our tests, it missed measured formation enthalpies by 0.07 eV per atom and volumes by 1% on average. Its competing phases and elements may have used any of our builds. Put on one zero, their energies agreed within 0.13 meV per atom in nine of ten, but about one magnetic run in fifty ended in another state."}, "notes": ["A learned potential took the relaxation's first steps, and DFT finished it. No distortion of lower symmetry was looked for, except any that an order of spins or orbitals brings, so the crystal may be unstable against one.", "The values with spin–orbit coupling rest on a further run, with no atom moved. All the others leave it out. In our tests on six compounds, our DFT code and VASP differed by 0.01 eV per atom on average in the coupling's effect on the formation energy.", "The hull is built from a list of measured and predicted phases of these elements, in the same method. Most of those were relaxed by a learned potential and then loosely by DFT, which in a few left the potential's cell as it was.", "Without spin–orbit coupling, which lowers free atoms of Tl, Pb, Bi and Po, the cohesive energy is too high.", "A label such as K1 counts that element's sites, in the structure's order.", "The formation energy is relative to bcc K, hcp Tl and F₂ molecules.", "Our list of phases has no other structure of this formula, so none was compared.", "Without spin–orbit coupling, the gap in r²SCAN of a halide of Tl or Pb is typically about 10% too narrow.", "With spin–orbit coupling a gap in r²SCAN is usually too narrow, so it needn't be nearer the real one than the gap without."], "structure": {"cell": {"a": 6.606, "b": 11.439, "c": 6.64, "beta": 109.39}, "sites": [["K", "2a", 0, 0, 0], ["K", "2d", 0, 0.5, 0.5], ["K", "4g", 0, 0.332, 0], ["Tl", "4h", 0, 0.1664, 0.5], ["F", "4i", 0.2617, 0, 0.7594], ["F", "8j", 0.2493, 0.3377, 0.7605]], "relaxed_in": "r²SCAN", "before_relaxation": {"source": "a calculated one from the Alexandria database", "space_group": "C2/m", "cell": {"a": 6.733, "b": 11.661, "c": 6.763, "beta": 109.4}, "sites": [["K", "2a", 0, 0, 0], ["K", "2d", 0, 0.5, 0.5], ["K", "4g", 0, 0.3325, 0], ["Tl", "4h", 0, 0.1665, 0.5], ["F", "4i", 0.2604, 0, 0.7577], ["F", "8j", 0.2496, 0.3372, 0.7597]]}}, "values": {"formation_energy_eV_per_atom": -2.561, "energy_above_hull_meV_per_atom": 19, "cohesive_energy_eV_per_atom": 3.63, "band_gap_eV": 4.26, "gap_is_direct": false, "least_direct_gap_eV": 4.39, "density_g_per_cm3": 4.77, "volume_Å3_per_atom": 19.72, "magnetic_order": "none", "formation_energy_with_spin_orbit_eV_per_atom": -2.531, "band_gap_with_spin_orbit_eV": 4.04, "least_direct_gap_with_spin_orbit_eV": 4.2, "dimensions_of_bonding": 3, "is_polar": false, "nearest_neighbours_Å": {"K–F": 2.64, "Tl–F": 2.76}, "neighbours": {"K1": "6 F (4 at 2.64 and 2 at 2.72 Å) [KF₆ octahedron]", "K2": "6 F at 2.69 Å [KF₆ octahedron]", "K3": "6 F (2 at 2.64, 2 at 2.66 and 2 at 2.70 Å) [KF₆ octahedron]", "Tl": "6 F (4 at 2.76 and 2 at 2.77 Å) [TlF₆ octahedron]", "F1": "4 K (2 at 2.66, 1 at 2.69 and 1 at 2.72 Å) and 2 Tl at 2.76 Å", "F2": "4 K (2 at 2.64, 1 at 2.69 and 1 at 2.70 Å) and 2 Tl at 2.76 and 2.77 Å"}, "shortest_distances_of_other_pairs_Å": {"K–K": 3.8, "Tl–Tl": 3.81, "K–Tl": 3.81}, "lowest_mixture_of_other_formulas": [{"formula": "KF", "space_group": "Fm-3m", "share_of_atoms": 0.667, "formation_energy_eV_per_atom": -2.929, "structure_is_from": "the Materials Project"}, {"formula": "TlF", "space_group": "Pbcm", "share_of_atoms": 0.333, "formation_energy_eV_per_atom": -1.882, "structure_is_from": "the Materials Project"}], "energy_above_that_mixture_meV_per_atom": 19}, "notes_on_the_results": {"notes": ["Through its 6 F, Tl shares edges with 3 Tl. That count leaves out K.", "The relaxed crystal is itself among the listed phases, one from Alexandria.", "No moments survive from a start with parallel spins.", "The band gap is indirect, from a point near k = (0.06, 0, −0.23) to a point near k = (0.34, 1, −0.02). The least direct gap lies at the zone-boundary point k = (0, 0, 0.5). Here k is in the reciprocal axes of the conventional cell."]}, "run_times": {"relaxation_and_ground_state": ["The learned potential PET-MAD, first guess at the structure, which DFT may not use (12 atoms): 14 s on 4 vCPUs (AMD EPYC).", "Our DFT code, r²SCAN single point, 3 runs (12 atoms): from 8 s (3×3×3 k-mesh) to 29 s (192 k-points) on 4 vCPUs (Intel Xeon), summing to 53 s.", "Our DFT code, r²SCAN relaxation (12 atoms, 36 k-points, 4 steps): 20 s on 4 vCPUs (Intel Xeon).", "Our DFT code, r²SCAN single point with band energies (12 atoms, 36 k-points, bands at 98 k-points): 10 s on 16 vCPUs (Intel Xeon).", "Our DFT code, r²SCAN single point with band energies, 2 runs (12 atoms, 36 k-points): 12 s (bands at 11 k-points) and 17 s (bands at 34 k-points) on 4 vCPUs (Intel Xeon).", "Our DFT code, r²SCAN+SOC single point with band energies, 2 runs (12 atoms, 3×3×3 k-mesh): 9 s (with a search for the band edges over many further k-points) and 10 s (bands at 12 k-points) on 16 vCPUs (Intel Xeon).", "Together these used 15 vCPU-minutes."]}}